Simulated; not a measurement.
{"formula": "CePu2H8", "space_group": "Immm", "property": "orbital make-up of the electronic states", "method": {"name": "r²SCAN, with Löwdin's projections of the states", "program": "our DFT code", "known_error": "In our tests on 61 crystals, our DFT code and VASP agreed within 0.05 eV on a centre and 1 point on a share nine times in ten, but another choice of orbitals often changes a share by 10 to 60% of itself, and typically moves a centre by 0.1 eV, or by 0.3 for an early metal's d and 0.7 for a metal's p."}, "notes": ["Our DFT code projects the states on free atoms' orbitals, made orthogonal by Löwdin's method, and our own script averages over energy, so counts and shares are approximate.", "A shell's centre is the mean energy of the middle 80% of its filled states, over all its element's atoms, and its marks are the means around their 10% and 90% points. Its count includes its share of the bonds, so a formally empty shell has one too.", "Energies are from the Fermi level, and states are counted down to −12 eV, or −17 for Ce 5d and Pu 6d. A shell may have gaps between its marks, so its centre is a mean and needn't be a level. Weight in a distant band can pull a mark far out, and the centre too.", "In reality the 5f states of Pu are much changed by spin–orbit coupling and by correlation, which are left out, so their figures are only a rough guide.", "Densities of states are of both spins, and are converged to about 5%, except beside narrow peaks and in dips. Those at the Fermi level are averaged over about 0.1 eV, so beside a steep edge they take in its tail.", "The rest of the states lies in shells that aren't named, such as most elements' outer s, or in no orbital, as between the atoms. Most metals' empty p shells aren't projected on, so their neighbours' counts and shares take in part of that weight.", "The d shells of Ce and Pu are wide enough to take in part of the neighbours' states, so their weight in the filled states and at the Fermi level can be too high.", "These states are calculated without spin–orbit coupling, which would split Ce 4f.", "The remaining notes are on the crystal's structure and ground state.", "r²SCAN leaves the 4f electron of trivalent Ce at the Fermi level, which can make an insulator a metal. A partly filled 4f shell has several states in r²SCAN, and a calculation can end in one that is up to 0.1 eV per atom above the lowest.", "A partly filled 5f shell has several states in r²SCAN, and a calculation can end in one that is up to 0.1 eV per atom above the lowest, with another gap and another ranking of the magnetic orders. In our tests, r²SCAN's volumes for metals with moments on plutonium ran from 6% too small to 10% too large.", "The ground state's moments on plutonium are the spins alone, without the orbital moments that spin–orbit coupling brings. The real moments on plutonium, and their order, may be quite different, and in many such metals they vanish.", "DFT can miss strong correlation in the 5f bands of plutonium, so the real states at the Fermi level may be quite different.", "r²SCAN can give a metal moments that are too large, or that the real one lacks, and can choose the wrong order."], "structure": {"cell": {"a": 3.796, "b": 5.425, "c": 11.376}, "sites": [["Ce", "2a", 0, 0, 0], ["Pu", "4i", 0, 0, 0.3234], ["H", "4h", 0, 0.2194, 0.5], ["H", "4j", 0.5, 0, 0.1672], ["H", "8l", 0, 0.267, 0.16]], "relaxed_in": "r²SCAN", "starting_structure": "a calculated one from the Alexandria database"}, "values": {"filled_shells": {"Ce 5d": {"electrons_per_atom": 1.8, "centre_eV": -4.57, "lower_mark_eV": -6.0, "upper_mark_eV": -1.6}, "Ce 4f": {"electrons_per_atom": 1.2, "centre_eV": -0.65, "lower_mark_eV": -2.9, "upper_mark_eV": -0.4}, "Pu 6d": {"electrons_per_atom": 2.0, "centre_eV": -4.74, "lower_mark_eV": -6.1, "upper_mark_eV": -1.8}, "Pu 5f": {"electrons_per_atom": 5.5, "centre_eV": -1.23, "lower_mark_eV": -2.3, "upper_mark_eV": -0.4}, "H 1s": {"electrons_per_atom": 1.0, "centre_eV": -4.76, "lower_mark_eV": -6.5, "upper_mark_eV": -3.4}}, "states_at_the_fermi_level_per_eV_per_atom": 0.26, "mean_states_per_eV_per_atom_in_ranges_from_the_fermi_level": {"−1.5 to 0 eV": 0.52, "−0.3 to 0 eV": 0.21, "0 to 0.3 eV": 0.43, "0 to 1.5 eV": 0.9}, "shares_at_the_fermi_level_percent": {"Pu 5f": 81, "Pu 6d": 8, "Ce 4f": 4, "Ce 5d": 4, "H 1s": 2, "the rest": 1}, "states_at_the_fermi_level_per_eV_per_atom_of_its_element": {"Ce 5d": 0.12, "Ce 4f": 0.12, "Pu 6d": 0.12, "Pu 5f": 1.18, "H 1s": 0.007}}, "ground_state": {"method": "r²SCAN", "program": "our DFT code", "energy_above_hull_meV_per_atom": 2, "magnetic_order": "antiferromagnetic"}, "notes_on_the_results": {"notes": ["Within 1.5 eV of the Fermi level the density of states, per eV and atom and averaged over about 0.1 eV, is lowest (0.048) at −1.15 eV."]}, "run_times": {"this_property": ["Our DFT code, r²SCAN single point with density of states (22 atoms, 378 k-points, 1,224-point k-mesh for the density of states, spin-polarised): 2.8 min on 16 vCPUs (Intel Xeon)."]}}